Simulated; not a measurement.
{"formula": "Ag3P11", "space_group": "Cm", "property": "point defect", "of": {"defect": "Si on P's site", "site": ["P", "4b", 0.3333, 0.2775, 0.2676]}, "method": {"name": "r²SCAN supercell at one k-point, searched from several starting structures in PBEsol, corrected for its size, and set against HSE06's band edges", "program": "VASP 6.6.1, with our DFT code for the band edges and the permittivity, and pydefect 0.10.1 for the correction", "known_error": "Twenty-four acceptors' levels were 0.26 eV from measured ones on average, and mostly too deep; formation energies were 0.5 eV off for Schottky and Frenkel pairs, nearly all in halides, and a like calculation of neutral oxygen vacancies was 0.8 eV off."}, "notes": ["Only the nearest neighbours are listed, so longer bonds may be left out."], "caution": "Some of these results are doubtful; see the notes after them.", "structure": {"cell": {"a": 13.049, "b": 7.587, "c": 6.637, "beta": 118.92}, "sites": [["Ag", "2a", 0, 0, 0], ["Ag", "2a", 0.2921, 0, 0.0269], ["Ag", "2a", 0.589, 0, 0.7982], ["P", "2a", 0.0832, 0, 0.7245], ["P", "2a", 0.4917, 0, 0.0485], ["P", "2a", 0.8104, 0, 0.0399], ["P", "4b", 0.0209, 0.2443, 0.5272], ["P", "4b", 0.0802, 0.2713, 0.2622], ["P", "4b", 0.2627, 0.3507, 0.498], ["P", "4b", 0.3333, 0.2775, 0.2676]], "relaxed_in": "r²SCAN", "starting_structure": "a measured one from the Crystallography Open Database"}, "values": {"host_band_gap_eV": 1.45, "stable_charges": [0, -1], "transition_levels": [{"charges": "0/-1", "above_valence_band_eV": 0.04, "below_conduction_band_eV": 1.4, "kind": "shallow acceptor"}], "formation_energy_with_fermi_level_at_valence_band_top_eV": {"0": 1.17, "-1": 1.21}, "formation_energy_with_fermi_level_in_mid_gap_eV": 0.49, "growth_for_these_energies": {"favours_the_defect": "most", "chemical_potentials_from_elements_at_0_K_eV": {"Si": -0.35, "P": -0.06}, "in_equilibrium_with": ["solid AgSi₂P₃ from our own calculations", "solid Ag₂SiP₂ from the Materials Project"]}}, "ground_state": {"method": "r²SCAN", "program": "our DFT code", "energy_above_hull_meV_per_atom": 0, "magnetic_order": "none"}, "notes_on_the_results": {"notes": ["Charges from +1 to −1 were calculated, in a supercell of 56 atoms whose images lie 10.1 Å apart. There, at one mean-value k-point, away from Γ, VASP relaxed ten defect structures with PBEsol, and then, with r²SCAN, the best at each charge that the defect held. A relaxation stops, often at its first step in the second functional, once it is predicted to gain under 4 meV more in the first or 8 meV in the second, and that gain is counted. One that runs out of steps may have up to 50 meV left. The size correction (after Kumagai and Oba) uses a static permittivity of 10.5 to 11.4 by axis. Of three sites it is on the one that is lowest at a charge of −1, by 0.36 and 0.36 eV in PBEsol. Its other charges were started only there, and on another site its levels may differ. Of the seven sites that P has, only three were calculated.", "Aligned by the mean electrostatic potential, HSE06's valence-band top lies 0.31 eV below r²SCAN's, and its conduction-band bottom 0.16 eV above r²SCAN's, whose gap is 0.98 eV with the supercell's settings. Unless it is said below, a deep level stays put while those edges move, so its depth changes by that edge's shift.", "The level (0/−1) is shallow: no deeper state of its hole was found by a search that began in PBEsol, and a hydrogen-like model with a calculated band mass of 0.38 free-electron masses binds it by roughly 0.042 eV.", "At a charge of −1, it has 3 P at 2.24 to 2.27 Å and 1 Ag at 2.46 Å, where P had 3 P at 2.19 to 2.22 Å and 1 Ag at 2.54 Å.", "With the Fermi level at the valence-band top, the formation energy is 1.78 eV at a charge of +1. By these runs that charge is never stable, and in a larger cell the defect may not keep it.", "With the Fermi level less than 0.23 eV below the conduction-band bottom its energy is below zero, so it would form until it had pushed the Fermi level back.", "The remaining notes are on the crystal's structure and ground state.", "At its size, the gap in r²SCAN is typically 20 to 40% too narrow, by our tests, and can be under half the real one."]}, "run_times": {"this_property": ["Our DFT code, r²SCAN single point (14 atoms, 30 k-points): 5 s on 4 vCPUs (AMD EPYC).", "Our DFT code, HSE06 single point with band energies (14 atoms, 48 k-points, bands at 2 k-points): 5.2 min on 16 vCPUs (Intel Xeon).", "Our DFT code, r²SCAN single point with band energies (14 atoms, 75 k-points, bands at 4 k-points): 10 s on 4 vCPUs (AMD EPYC).", "Our DFT code, r²SCAN DFPT Γ-point phonons, permittivity and Born charges with their ground state (14 atoms, 75 k-points, further k-points of its own for the field's response): 99 s on 16 vCPUs (AMD EPYC).", "pydefect, finite-size charge corrections, 10 runs: 2 to 3 s each on 4 vCPUs (AMD EPYC), summing to 22 s.", "Its runs, timed or not, include those on the perfect crystal, and any on an element, but not those behind its hull of competing phases."]}}